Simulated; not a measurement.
{"formula": "PbNi3(P2O7)2", "space_group": "P2_1/c", "property": "dielectric response", "method": {"name": "r²SCAN+U (U = 2.4 eV on Ni) finite displacements for the vibrations and the Born charges, by forces and Berry phases, and HSE06 perturbation theory for the electronic permittivity, at 0 K, in its magnetic order", "program": "dft", "known_error": "In our tests of this method on magnetic insulators in which HSE06 gave a value, most of them with a U, the electronic permittivity was typically 5% from the measured one (12 crystals, whose mean errors reached 10%), and the static one typically 7% (15, many measured at room temperature, whose mean errors reached 21%)."}, "notes": ["Perturbation theory here doesn't take r²SCAN with spin, so the electronic permittivity is HSE06's, on the same structure.", "The indices and the reflectance, at normal incidence, hold well below the gap and above the vibrations, and the polarisability is by Clausius and Mossotti's relation. A single permittivity is a mean over directions, and the single index and the reflectance follow from the mean electronic permittivity. The principal indices are listed lowest first, and the birefringence is their spread.", "Tensors have x along a and y in the plane of a and b, and a Born tensor is that of the atom at its site's listed position, with a row for each direction of the field. An element's sites are numbered in the structure's order.", "The listed frequencies are harmonic, at Γ and transverse, with each degenerate set given once. Stability away from Γ wasn't calculated.", "The values leave out spin–orbit coupling.", "The remaining notes are on the crystal's structure and ground state.", "In our tests on oxides of divalent Mn or Ni, the gap in r²SCAN with a U was mostly too narrow, by up to 1.8 eV.", "r²SCAN+U can choose the wrong magnetic order, or give one to a crystal that really has none."], "structure": {"cell": {"a": 7.443, "b": 7.697, "c": 9.482, "beta": 112.26}, "sites": [["Pb", "2a", 0, 0, 0], ["Ni", "2b", 0.5, 0, 0], ["Ni", "4e", 0.3169, 0.1257, 0.4744], ["P", "4e", 0.1038, 0.0582, 0.7001], ["P", "4e", 0.3892, 0.7032, 0.1942], ["O", "4e", 0.1011, 0.5227, 0.8101], ["O", "4e", 0.1269, 0.1776, 0.5814], ["O", "4e", 0.1815, 0.6297, 0.178], ["O", "4e", 0.2333, 0.1187, 0.8631], ["O", "4e", 0.3478, 0.624, 0.6121], ["O", "4e", 0.4736, 0.5745, 0.1135], ["O", "4e", 0.5016, 0.2101, 0.1338]], "relaxed_in": "r²SCAN+U (U = 2.4 eV on Ni)", "starting_structure": "a calculated one from the Materials Project"}, "values": {"static_permittivity": 10.5, "electronic_permittivity": 3.19, "ionic_permittivity": 7.31, "refractive_index": 1.79, "principal_refractive_indices": [1.776, 1.776, 1.806], "birefringence": 0.03, "reflectance_below_the_gap": 0.08, "electronic_polarisability_Å3_per_formula_unit": 25.3, "static_permittivity_tensor": [[9.74, 0, 1.3], [0, 10.3, 0], [1.3, 0, 11.4]], "electronic_permittivity_tensor": [[3.19, 0, -0.05], [0, 3.15, 0], [-0.05, 0, 3.23]], "born_charges_e": [{"site": "Pb", "mean": 3.38, "tensor": [[3.57, 0.14, -0.16], [-0.08, 3.28, -0.24], [0.07, -0.1, 3.3]]}, {"site": "Ni1", "mean": 2.2, "tensor": [[2.3, -0.02, -0.1], [0.13, 2.11, -0.08], [-0.13, 0.15, 2.21]]}, {"site": "Ni2", "mean": 2.31, "tensor": [[2.42, 0.07, 0.1], [0.02, 2.26, 0], [0.07, 0.16, 2.25]]}, {"site": "P1", "mean": 3.65, "tensor": [[3.56, -0.32, -0.3], [0.43, 3.43, -0.24], [-0.28, 0.02, 3.96]]}, {"site": "P2", "mean": 3.8, "tensor": [[3.38, -0.35, 0.05], [0.35, 3.95, -0.17], [-0.31, -0.2, 4.06]]}, {"site": "O1", "mean": -1.73, "tensor": [[-2.16, 0.4, -0.07], [0.41, -1.12, 0.14], [-0.07, 0.18, -1.89]]}, {"site": "O2", "mean": -1.79, "tensor": [[-1.48, 0, 0.4], [-0.22, -2.04, 0.73], [0.54, 0.62, -1.85]]}, {"site": "O3", "mean": -1.89, "tensor": [[-2.26, -1.04, 0.03], [-1.04, -2.26, 0.06], [0.07, 0.16, -1.14]]}, {"site": "O4", "mean": -1.89, "tensor": [[-1.74, -0.08, -0.04], [-0.28, -1.44, -0.26], [-0.28, -0.3, -2.47]]}, {"site": "O5", "mean": -1.84, "tensor": [[-1.76, -0.17, -0.16], [-0.14, -2.21, -0.88], [-0.09, -0.75, -1.54]]}, {"site": "O6", "mean": -1.7, "tensor": [[-1.82, 0.36, 0.46], [0.11, -1.78, -0.48], [0.47, -0.46, -1.5]]}, {"site": "O7", "mean": -1.73, "tensor": [[-1.06, 0.14, -0.35], [0.25, -1.48, 0.06], [-0.1, -0.1, -2.64]]}], "infrared_active_frequencies_cm-1": [50, 51, 62, 66, 77, 90, 121, 126, 129, 142, 148, 156, 163, 165, 179, 184, 197, 206, 210, 220, 221, 226, 234, 243, 248, 251, 261, 268, 276, 282, 285, 293, 307, 364, 383, 386, 400, 407, 414, 453, 467, 478, 489, 516, 521, 524, 533, 550, 556, 568, 572, 606, 629, 738, 746, 927, 929, 983, 984, 1030, 1034, 1052, 1058, 1079, 1081, 1111, 1114, 1149, 1151], "permittivity_that_each_adds": [0.98, 0.1, 0.68, 1.12, 0.05, 0.7, 0.0, 0.12, 0.06, 0.07, 0.02, 0.08, 0.11, 0.04, 0.01, 0.04, 0.0, 0.03, 0.32, 0.01, 0.12, 0.03, 0.02, 0.12, 0.01, 0.04, 0.01, 0.4, 0.51, 0.04, 0.0, 0.06, 0.09, 0.0, 0.0, 0.0, 0.01, 0.0, 0.0, 0.04, 0.01, 0.03, 0.02, 0.02, 0.0, 0.02, 0.0, 0.12, 0.09, 0.17, 0.04, 0.03, 0.01, 0.01, 0.01, 0.07, 0.08, 0.13, 0.01, 0.03, 0.02, 0.01, 0.04, 0.06, 0.05, 0.01, 0.06, 0.03, 0.08], "other_optical_frequencies_cm-1": [115, 143, 151, 154, 155, 167, 174, 183, 188, 192, 199, 205, 217, 229, 237, 248, 249, 251, 258, 263, 269, 281, 292, 304, 369, 373, 378, 393, 400, 417, 455, 466, 477, 490, 516, 520, 531, 533, 554, 562, 578, 583, 615, 628, 736, 745, 920, 922, 1013, 1022, 1038, 1041, 1048, 1057, 1093, 1123, 1129, 1133, 1154, 1210], "highest_polar_longitudinal_frequency_cm-1": 1223}, "ground_state": {"method": "r²SCAN+U", "program": "dft", "energy_above_hull_meV_per_atom": 0, "magnetic_order": "antiferromagnetic"}, "notes_on_the_results": {"notes": ["Of the 7.31 that the ions add to the mean permittivity, 1.12 comes from the vibration at 66 cm⁻¹ (kinetic energy 73% Pb and 11% O), 0.98 from that at 50 cm⁻¹ (87% Pb) and 0.70 from that at 90 cm⁻¹ (65% Pb, 16% O and 12% Ni). The polar vibrations' mean frequency, weighted by what each adds and taken over inverse squares, is 85 cm⁻¹.", "The lowest optical vibration's kinetic energy is 87% Pb, and the highest one's 57% O and 43% P.", "The structure's symmetry forbids piezoelectricity.", "For comparison, the crystal was relaxed again and calculated wholly in PBEsol, with a U of 6.2 eV on Ni. Its volume there is the same. Its gap on the k-mesh is then 3.97 eV. That gives a mean electronic permittivity of 3.51 and a static one of 11.0, with the lowest vibration at 49 cm⁻¹. That relaxation, and any run in PBEsol with phonons or Berry phases, count in this record's times, but not in its values."]}, "run_times": {"this_property": ["r²SCAN+U finite-difference Γ-point phonons with their ground state (44 atoms, 3×3×3 k-mesh, spin-polarised): 2.0 h on 16 vCPUs (Intel Xeon).", "r²SCAN+U single point with Berry-phase polarisation, 67 runs (44 atoms, 3×3×3 k-mesh, spin-polarised): 37 s to 1.7 min each on 16 vCPUs (Intel Xeon), summing to 78 min.", "HSE06 single point (44 atoms, 6 k-points, spin-polarised): 1.7 min on 16 vCPUs (Intel Xeon).", "HSE06 DFPT permittivity and Born charges with their ground state (44 atoms, 6 k-points, further k-points of its own for the field's response, spin-polarised): 12 min on 32 vCPUs (Intel Xeon).", "PBEsol+U single point (44 atoms, 3×3×3 k-mesh, spin-polarised): 23 s on 16 vCPUs (Intel Xeon).", "PBEsol+U relaxation, 2 runs (44 atoms, spin-polarised): 55 s (3×3×3 k-mesh, 7 steps) and 73 s (80 k-points, 2 steps) on 16 vCPUs (Intel Xeon).", "PBEsol+U single point with band energies, 3 runs (44 atoms, 80 k-points, spin-polarised): from 59 s (bands at 17 k-points) to 2.5 min (bands at 116 k-points) on 16 vCPUs (Intel Xeon), summing to 5.6 min.", "PBEsol+U DFPT Γ-point phonons, permittivity and Born charges with their ground state (44 atoms, 3×3×3 k-mesh, further k-points of its own for the field's response, spin-polarised): 17 min on 16 vCPUs (Intel Xeon).", "Together these used 67 vCPU-hours."]}}